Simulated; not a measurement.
{"formula": "CsAgPb2Cl6", "space_group": "P1", "property": "band gap", "method": {"name": "HSE06, without phonons or spin–orbit coupling, but for the values that name the coupling", "program": "dft", "known_error": "In our tests on 56 compounds of Tl, Pb or Bi, HSE06 without spin–orbit coupling missed the measured gap by 0.5 eV on average, and was usually too wide."}, "notes": ["HSE06's band edges were sought on its k-mesh, at points where the ground state's bands lie at or near their edges, and where its own levels pointed to a narrower gap. So a place that symmetry doesn't fix is usually taken from those bands, and is only rough.", "The change that spin–orbit coupling makes to the gap is from HSE06 made self-consistent with it.", "If this is a halide perovskite, its gap with the coupling is far too narrow: in our tests by 0.5 eV with germanium, and in static cubic cells by 1.1 to 2.1 with tin and 1.5 with lead.", "Coordinates of k are in the reciprocal axes of the conventional cell."], "values": {"band_gap_eV": 3.71, "gap_type": "indirect", "valence_top_at": "Γ", "conduction_bottom_at": "near k = (0.05, 0.22, 0.35)", "least_direct_gap_eV": 3.81, "least_direct_gap_at": "Γ", "band_gap_with_spin_orbit_eV": 2.73, "least_direct_gap_with_spin_orbit_eV": 2.85}, "structure": {"cell": {"a": 7.443, "b": 7.199, "c": 7.643, "alpha": 64.84, "beta": 64.96, "gamma": 60.14}, "sites": [["Cs", "1a", 0, 0, 0], ["Ag", "1a", 0.466, 0.5513, 0.4246], ["Pb", "1a", 0.2025, 0.2475, 0.3062], ["Pb", "1a", 0.7143, 0.7484, 0.7741], ["Cl", "1a", 0.0409, 0.4734, 0.9706], ["Cl", "1a", 0.0722, 0.8716, 0.4807], ["Cl", "1a", 0.4064, 0.1564, 0.5971], ["Cl", "1a", 0.4658, 0.5042, 0.0914], ["Cl", "1a", 0.5427, 0.9395, 0.1055], ["Cl", "1a", 0.7671, 0.4641, 0.5648]], "relaxed_in": "r²SCAN+rVV10", "starting_structure": "a calculated one from the Alexandria database"}, "ground_state": {"method": "r²SCAN+rVV10", "program": "dft", "energy_above_hull_meV_per_atom": 77, "band_gap_eV": 3.21, "band_gap_with_spin_orbit_eV": 2.26, "magnetic_order": "none"}, "run_times": {"this_property": ["HSE06 single point with band energies, 2 runs (10 atoms): 18 s (12 k-points, bands at 2 k-points) and 36 s (3×3×3 k-mesh, bands at 8 k-points) on 16 vCPUs (Intel Xeon).", "HSE06+SOC single point with band energies (10 atoms, 12 k-points, bands at 2 k-points): 3.3 min on 16 vCPUs (Intel Xeon).", "Together these used 67 vCPU-minutes."]}}